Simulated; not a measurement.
{"formula": "GaF3", "space_group": "R-3c", "property": "lattice thermal conductivity", "of": {"temperature_K": 600}, "method": {"name": "the phonons' Boltzmann equation with three-phonon, four-phonon and isotope scattering, and wave-like tunnelling between branches, on forces from r²SCAN", "program": "The DFT code, phono3py 4.13 and FourPhonon 1.3, with our own scripts for the force constants", "known_error": "In our test of r²SCAN near 300 K on 7 crystals with such strongly damped phonons, it was typically a factor of 1.4 from the measured value, and mostly too low."}, "notes": ["The conductivity is a mean over directions, for the perfect lattice as it is at 0 K, whether or not that survives to this temperature.", "The force constants were fitted to the forces in 108 randomly displaced supercells, with Born charges found by perturbation theory with r²SCAN.", "The strongest bonds set the cubic forces' share, which says little of a loosely held atom.", "The carriers' medians are weighted by the heat that each mode carries, and that of the free path needn't be the product of the other two. These medians follow whichever modes still carry the heat, so more scattering can raise them.", "Branches are counted from the lowest at each wavevector.", "The phonons' mesh has 1,089 wavevectors, and a listed mode's share of the heat is that of all its equivalent wavevectors together. The modes nearest Γ also stand for the longer waves that the mesh misses, so their shares, and those of the lowest frequencies, depend on the mesh.", "Tunnelling between branches is in the conductivity, and is left out of the shares of the heat and of the medians.", "The grains' walls are taken to scatter every phonon. The values by axis within one grain have the bulk crystal's tunnelling.", "Wavevectors q are in the reciprocal axes of the conventional cell.", "The remaining notes are on the crystal's structure and ground state.", "The gap of a halide in r²SCAN is typically 25 to 35% too narrow, by our tests."], "caution": "Some of these results are doubtful; see the notes after them.", "values": {"conductivity_W_per_m_K": 5.6, "conductivity_by_axis_W_per_m_K": {"a": 4.8, "b": 4.8, "c": 7.1}, "isotopically_pure_conductivity_W_per_m_K": 5.6, "conductivity_in_100_nm_grains_W_per_m_K": 4.7, "conductivity_by_axis_within_one_100_nm_grain_W_per_m_K": {"a": 4.2, "b": 4.2, "c": 5.7}, "frequency_below_which_heat_is_carried_in_100_nm_grains_cm-1": {"50%": 93, "90%": 314}, "percent_of_heat_by_the_lowest_three_branches_in_100_nm_grains": 77, "lattice_thermal_diffusivity_mm2_per_s": 1.7, "isochoric_heat_capacity_MJ_per_m3_K": 3.39, "heat_carriers": {"median_free_path_nm": 10, "median_speed_km_per_s": 3.3, "median_lifetime_ps": 2.9, "percent_of_heat_capacity_that_carries_half_the_heat": 2.3}, "frequency_below_which_heat_is_carried_cm-1": {"50%": 83, "90%": 276}, "percent_of_heat_by_frequency_cm-1": {"0 to 50": 26, "50 to 100": 36, "100 to 150": 19, "150 to 200": 5, "200 to 250": 3, "250 to 300": 2, "300 to 350": 2, "350 to 400": 2, "400 to 450": 1, "over 450": 4}, "percent_of_heat_by_branch": {"1": 34, "2": 29, "3": 18, "4": 1, "5": 1, "6": 2, "7 to 24": 15}, "modes_that_carry_the_most_heat": [{"branch": 1, "at": "q = (1/11, 0, 0)", "equivalent_wavevectors": 6, "frequency_cm-1": 23, "speed_km_per_s": 4.3, "lifetime_ps": 29, "percent_of_heat": 4.2}, {"branch": 2, "at": "q = (1/11, 0, 0)", "equivalent_wavevectors": 6, "frequency_cm-1": 25, "speed_km_per_s": 4.0, "lifetime_ps": 28, "percent_of_heat": 3.6}, {"branch": 3, "at": "q = (1/11, 0, 0)", "equivalent_wavevectors": 6, "frequency_cm-1": 35, "speed_km_per_s": 5.8, "lifetime_ps": 10, "percent_of_heat": 2.8}, {"branch": 2, "at": "q = (0, 1/11, 1/3)", "equivalent_wavevectors": 6, "frequency_cm-1": 35, "speed_km_per_s": 3.9, "lifetime_ps": 21, "percent_of_heat": 2.6}, {"branch": 3, "at": "q = (0, 0, 1/3)", "equivalent_wavevectors": 2, "frequency_cm-1": 48, "speed_km_per_s": 5.5, "lifetime_ps": 16, "percent_of_heat": 1.9}, {"branch": 2, "at": "q = (1/11, 1/11, 1/3)", "equivalent_wavevectors": 12, "frequency_cm-1": 49, "speed_km_per_s": 4.4, "lifetime_ps": 7.3, "percent_of_heat": 1.8}, {"branch": 1, "at": "q = (1/11, 1/11, 1/3)", "equivalent_wavevectors": 12, "frequency_cm-1": 41, "speed_km_per_s": 3.3, "lifetime_ps": 12, "percent_of_heat": 1.7}, {"branch": 1, "at": "q = (0, 1/11, 1/3)", "equivalent_wavevectors": 6, "frequency_cm-1": 30, "speed_km_per_s": 3.0, "lifetime_ps": 21, "percent_of_heat": 1.5}], "heat_capacity_weighted_anharmonic_linewidth_percent_of_frequency": 4.4, "cubic_forces_at_classical_thermal_displacements_percent_of_harmonic": 24, "four_phonon_percent_of_heat_carrying_phonons_scattering": 14, "tunnelling_percent_of_conductivity": 11}, "structure": {"cell": {"a": 4.936, "c": 13.1}, "sites": [["Ga", "6b", 0, 0, 0], ["F", "18e", 0.3805, 0, 0.25]], "relaxed_in": "r²SCAN", "starting_structure": "a measured one from the Crystallography Open Database"}, "ground_state": {"method": "r²SCAN", "program": "dft", "energy_above_hull_meV_per_atom": 0, "magnetic_order": "none"}, "notes_on_the_results": {"notes": ["The conductivity would be 15% higher without four-phonon scattering, and 1% lower in the relaxation-time approximation.", "Our own correction for the longest sound waves, which phono3py's mesh samples poorly, gives 8% of the conductivity.", "Tunnelling isn't calculated again for the mean values without four-phonon scattering, with one isotope of each element and in grains, but is held at 0.59 W/(m K).", "By the fitted force constants, the lowest optical mode at Γ is 145 cm⁻¹, with 100% of its kinetic energy on F; and the lowest mode of the waves that double the cell, at q = (0, 1/2, 1), is 80 cm⁻¹, with 67% of its kinetic energy on Ga and 33% on F.", "At 600 K its phonons are strongly damped. Heat then also shifts their frequencies, which is left out, and can change the value by a third or more.", "A separate calculation of its harmonic spectrum, by frozen waves, found no imaginary mode at its own wavevectors."]}, "run_times": {"this_property": ["Drawing of randomly displaced supercells: 1 s on 4 vCPUs (AMD EPYC).", "r²SCAN single point, 112 runs: from 7 s (24 atoms, 12 k-points) to 23 s (40 atoms, 12 k-points) on 4 vCPUs (AMD EPYC), summing to 25 min.", "r²SCAN DFPT permittivity and Born charges with their ground state (8 atoms, 100 k-points, further k-points of its own for the field's response): 12 s on 4 vCPUs (AMD EPYC).", "phono3py and FourPhonon, phonon Boltzmann transport with three-phonon scattering and randomly sampled four-phonon processes, after a fit of force constants to given forces (8 atoms, 1,089 three-phonon q-points): 2.6 min on 16 vCPUs (AMD EPYC).", "Together these used 2.3 vCPU-hours."]}}